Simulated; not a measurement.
{"formula": "Sr2Zn3Al", "space_group": "Cm", "property": "Bader charges", "method": {"name": "r²SCAN, with Bader's analysis of the density", "program": "our DFT code", "known_error": "In our tests on over 100 crystals, our DFT code's and VASP's mean charges of an element differed by 0.01 e in the median, and by about 0.3 e at most, in perchlorates, where our DFT code's match a calculation with all the electrons."}, "notes": ["Sites are numbered by element in the order of the structure's list, and are given only where an element's atoms differ by 0.05 e or more.", "A Bader charge is not an oxidation state: in a salt it's usually smaller, and in an alloy it also counts how the atoms share the space.", "Our own script averages the atoms' charges, and gives any maximum of the density on a bond between two like atoms of a non-metal or metalloid to those atoms.", "Electrons between the atoms, as in an electride, count as an atom's unless the density has a maximum there."], "structure": {"cell": {"a": 10.983, "b": 4.66, "c": 7.794, "beta": 133.59}, "sites": [["Sr", "2a", 0, 0, 0], ["Sr", "2a", 0.0957, 0, 0.6065], ["Zn", "2a", 0.3772, 0, 0.5784], ["Zn", "2a", 0.3882, 0, 0.1979], ["Zn", "2a", 0.7181, 0, 0.0448], ["Al", "2a", 0.7117, 0, 0.4021]], "relaxed_in": "r²SCAN", "starting_structure": "a calculated one from the Alexandria database"}, "values": {"mean_charges_e": {"Sr": 1.31, "Zn": -0.79, "Al": -0.24}, "charges_of_unlike_sites_e": {"Zn1": -0.93, "Zn2": -0.73, "Zn3": -0.71}, "mean_basin_volumes_Å3": {"Sr": 20.3, "Zn": 26.4, "Al": 24.7}}, "ground_state": {"method": "r²SCAN", "program": "our DFT code", "energy_above_hull_meV_per_atom": 8, "magnetic_order": "none"}, "run_times": {"this_property": ["Our DFT code, r²SCAN single point with Bader charges (6 atoms, 672 k-points): 38 s on 4 vCPUs (AMD EPYC)."]}}